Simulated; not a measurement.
{"formula": "InTe2Se", "space_group": "P2_1/m", "property": "orbital make-up of the electronic states", "method": {"name": "r²SCAN+rVV10, with Löwdin's projections of the states", "program": "our DFT code", "known_error": "In our tests on 61 crystals, our DFT code and VASP agreed within 0.05 eV on a centre and 1 point on a share nine times in ten, but another choice of orbitals often changes a share by 10 to 60% of itself, and typically moves a centre by 0.1 eV, or by 0.3 for an early metal's d and 0.7 for a metal's p."}, "notes": ["Our DFT code projects the states on free atoms' orbitals, made orthogonal by Löwdin's method, and our own script averages over energy, so counts and shares are approximate.", "A shell's centre is the mean energy of the middle 80% of its filled states, over all its element's atoms, and its marks are the means around their 10% and 90% points. Its count includes its share of the bonds, so a formally empty shell has one too.", "Energies are from the Fermi level, and states are counted down to −17 eV. A shell may have gaps between its marks, so its centre is a mean and needn't be a level. Weight in a distant band can pull a mark far out, and the centre too.", "Densities of states are of both spins, and are converged to about 5%, except beside narrow peaks and in dips. Those at the Fermi level are averaged over about 0.1 eV, so beside a steep edge they take in its tail.", "The rest of the states lies in shells that aren't named, such as most elements' outer s, or in no orbital, as between the atoms.", "These states are calculated without spin–orbit coupling, which would split In 5p, Se 4p and Te 5p."], "structure": {"cell": {"a": 4.406, "b": 4.289, "c": 12.587, "beta": 90.52}, "sites": [["In", "2e", 0.1025, 0.25, 0.117], ["Te", "2e", 0.2194, 0.25, 0.3411], ["Te", "2e", 0.2811, 0.25, 0.6391], ["Se", "2e", 0.2726, 0.25, 0.915]], "relaxed_in": "r²SCAN+rVV10", "starting_structure": "a calculated one from the Alexandria database"}, "values": {"filled_shells": {"In 5s": {"electrons_per_atom": 1.2, "centre_eV": -5.94, "lower_mark_eV": -10.6, "upper_mark_eV": -2.0}, "In 5p": {"electrons_per_atom": 1.6, "centre_eV": null, "lower_mark_eV": null, "upper_mark_eV": -1.8}, "Te 5s": {"electrons_per_atom": 1.9, "centre_eV": -11.46, "lower_mark_eV": -13.3, "upper_mark_eV": -6.5}, "Te 5p": {"electrons_per_atom": 4.0, "centre_eV": -3.19, "lower_mark_eV": -6.6, "upper_mark_eV": -0.8}, "Se 4p": {"electrons_per_atom": 4.5, "centre_eV": -3.5, "lower_mark_eV": -6.3, "upper_mark_eV": -1.7}}, "states_at_the_fermi_level_per_eV_per_atom": 0.18, "mean_states_per_eV_per_atom_in_ranges_from_the_fermi_level": {"−1.5 to 0 eV": 0.48, "−0.3 to 0 eV": 0.2, "0 to 0.3 eV": 0.2, "0 to 1.5 eV": 0.4}, "shares_at_the_fermi_level_percent": {"Te 5p": 83, "Te 5s": 7, "Se 4p": 2, "In 5p": 2, "In 5s": 2, "the rest": 3}, "states_at_the_fermi_level_per_eV_per_atom_of_its_element": {"In 5s": 0.017, "In 5p": 0.017, "Te 5s": 0.027, "Te 5p": 0.3, "Se 4p": 0.018}}, "ground_state": {"method": "r²SCAN+rVV10", "program": "our DFT code", "energy_above_hull_meV_per_atom": 85, "magnetic_order": "none"}, "notes_on_the_results": {"notes": ["Part of In 5p lies far down, among the s bands, which pull its lower mark down to −13.7 eV, and can pull its centre too, which comes out at −5.92 eV, so neither is given as a value.", "Within 1.5 eV of the Fermi level the density of states, per eV and atom and averaged over about 0.1 eV, is highest (0.95) at −1.20 eV. It stays above half of that from −1.43 to −0.88 eV. Within 1.5 eV of the Fermi level it is lowest (0.18) at the Fermi level."]}, "run_times": {"this_property": ["Our DFT code, r²SCAN+rVV10 single point with density of states (8 atoms, 192 k-points, 1,350-point k-mesh for the density of states): 31 s on 16 vCPUs (AMD EPYC)."]}}